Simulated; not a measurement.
{"formula": "Na2TlGaBr4", "space_group": "P2/m", "property": "effective masses", "method": {"name": "r²SCAN+rVV10 without spin–orbit coupling or phonons, as the bare bands' conductivity masses, averaged over each edge's carriers at 300 K", "program": "The DFT code and BoltzTraP2 26.3.1", "known_error": "Without spin–orbit coupling, masses in compounds of Tl, Pb, Bi, Po or At can be far off, and in our tests on two lead chalcogenides were about four times the measured ones or more."}, "notes": ["A carrier's mass is the harmonic mean over directions.", "The distance to the next band is the least at one k-point, among the states within 0.1 eV of the edge.", "Spin–orbit coupling on its heavy atoms can change the masses markedly.", "Coordinates of k are in the reciprocal axes of the conventional cell.", "The remaining notes are on the crystal's structure and ground state.", "Without spin–orbit coupling, the gap in r²SCAN+rVV10 of a halide of Tl or Pb is typically about 10% too narrow.", "With spin–orbit coupling a gap in r²SCAN+rVV10 is usually too narrow, so it needn't be nearer the real one than the gap without."], "values": {"electron_mass_mₑ": 0.6, "electron_masses_by_direction_mₑ": {"at 7° from the normal to the ab plane": 0.48, "across that direction": 0.68}, "electron_density_of_states_mass_mₑ": 0.75, "effective_density_of_conduction_states_at_300_K_per_cm3": 1.6e+19, "conduction_bottom_at": "zone-boundary point k = (0.5, 0.5, −0.5)", "distance_to_the_next_conduction_band_eV": 0.06, "hole_mass_mₑ": 0.83, "hole_masses_by_direction_mₑ": {"normal to the ab plane": 0.39, "along a": 1.9, "along b": 1.9}, "hole_density_of_states_mass_mₑ": 1.1, "effective_density_of_valence_states_at_300_K_per_cm3": 3e+19, "valence_top_at": "zone-boundary point k = (0, 0, 0.5)", "distance_to_the_next_valence_band_eV": 0.43}, "structure": {"cell": {"a": 7.442, "b": 4.286, "c": 7.767, "beta": 108.56}, "sites": [["Na", "1a", 0, 0, 0], ["Na", "1e", 0.5, 0.5, 0], ["Tl", "1f", 0, 0.5, 0.5], ["Ga", "1g", 0.5, 0, 0.5], ["Br", "2m", 0.2682, 0, 0.7806], ["Br", "2n", 0.2506, 0.5, 0.2265]], "relaxed_in": "r²SCAN+rVV10", "starting_structure": "a calculated one from the Alexandria database"}, "ground_state": {"method": "r²SCAN+rVV10", "program": "dft", "energy_above_hull_meV_per_atom": 84, "magnetic_order": "none"}, "run_times": {"this_property": ["r²SCAN+rVV10 single point with band energies, 5 runs (8 atoms, 48 k-points): from 5 s (bands at 283 k-points) to 13 s (bands at 320 k-points) on 16 vCPUs (Intel Xeon), summing to 48 s.", "BoltzTraP2, band interpolation and Boltzmann transport (8 atoms, 4 bands, 575 irreducible k-points): 5 s on 4 vCPUs (AMD EPYC).", "Together these used 13 vCPU-minutes."]}}